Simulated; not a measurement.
{"series": "O₂ molecules in amorphous In–Zn oxide (In:Zn = 1:1)", "what_changes": "the site", "about": "These values are gathered from the members' own records, and the series may have further members that aren't given here. A pair of members is compared in the methods that have both. The methods disagree on it if two put it in opposite orders, each by more than any stated margin, and it's otherwise too close to tell if one is within that margin. Signs are counted likewise. A percentage is null where the mean size is within the margin. Agreement between methods doesn't show that they're right.", "quantities": [{"quantity": "the level (0/−2) from the conduction edge, in eV", "methods_and_checks": ["Plane-wave PAW DFT in our DFT code, in periodic amorphous cells of about 72 metal atoms that a learned potential quenched and r²SCAN relaxed. r²SCAN found the structures, and the hybrids are single points there. DD-PBE0 has 1/ε∞ of exact exchange, and HISS is a double range-separated hybrid. Each site is an O that was chosen beside its cell's widest void. \"HSE06, relaxed\" is no single point, but has each structure converged again in HSE06. At each charge DFT relaxed starting structures about the site. Where a first round of those gave a form of the wanted sort, with an even number of electrons, a learned potential proposed more. The lowest form of that sort was taken, which needn't be the lowest in the cell. Where hops were searched, it then settled, step by step, into any lower minimum that it reaches with its charge kept, either over less than 0.2 eV or, if that minimum is no hop away, by a way no higher than its lowest hop. The film wasn't annealed about it. The two added O stay bonded: as a molecule at 0, a superoxide at −1 and a peroxide at −2. Unlike other even forms, the molecule was relaxed with spin, as a triplet, and has to keep at least 1.4 of its spin of 2 on its own atoms. Two separate added O may lie lower, and so may the charge −4, as two oxide ions. The first starts lay within about 3.5 Å of the chosen O, and were followed wherever they relaxed to. No dispersion correction was added, which would lower a molecule's energy in the film. Its turning and rattling are treated as harmonic vibrations, which is crude in a wide void. A formation energy has the Fermi level at the same method's conduction edge, counts O from ½O₂ at rest, and has Kumagai and Oba's correction for a charge's images. A level (q/q′) is the Fermi level at which those charges' lowest forms tie. Unless they say otherwise, levels are counted from the same method's conduction edge in the perfect cell, with its atoms at rest, so a positive one is in the band. The valence edge is that cell's highest filled level, and a level under it means that the holes would rather be in the band. Two charges' forms may lie at different places, and what is calculated from both then includes the energy of that move. A site that has no such form, as one that traps nothing, has no value. At 30 sites of ten such defects in three compositions, r²SCAN's search was repeated with up to twice the starts and other random shakes. Of their 55 forms, 51 kept their energy within 0.05 eV. The other four differed by 0.3 to 0.5 eV (20 to 35% of r²SCAN's mean gap), two each way, so a search can miss a lower form. In cells four times as large, relaxed again in r²SCAN at the lower cutoff and with no new search, 55 formation energies moved by 0.13 eV, and 39 levels by 0.12 (root mean squares; both about 9% of that gap). Those of charged added O, of two holes and of two trapped electrons moved by up to 0.5. At the same structures, 16 r²SCAN levels differed in VASP by 0.04 eV, and 47 formation energies by 0.08 (root mean squares; 3 and 6% of that gap). From each method's conduction edge, 27 two-electron levels of added O, and of N, F or Cl in an O's place, lay on average 0.60 eV higher in r²SCAN than in the RPA with G₀W₀'s edge, and 0.42 higher in HSE06 (20 and 14% of G₀W₀'s gap). DD-PBE0's and HISS's differed from the RPA's by 2 and 4% of it (root mean squares). No energy or level of this defect in an amorphous film was compared with a measurement, so those and their trends with composition are unchecked. We found no sound measured energy of a peroxide of In, Ga or Zn. In crystals, the enthalpies of making Li₂O₂, SrO₂ and BaO₂ from their metals' oxides and O₂ were compared with measured ones, at 298 K and with r²SCAN's harmonic modes. HSE06's were too high by 0.29 eV for each added O (a root mean square; 49% of their size), which misses our bar of 0.2 eV, DD-PBE0's by 49%, HISS's by 41% and r²SCAN's by 27%. HSE06's changes between metals were off by 17% of the measured changes, within our bar of 50%. HSE06's gap of amorphous InGaZnO₄ is 21% under measured ones, and DD-PBE0's and HISS's are 8 to 9% over."], "members": [{"member": "cell 1, site 152", "r²SCAN": -0.28, "HSE06": -0.5, "DD-PBE0": -0.8, "HISS": -0.95, "HSE06, relaxed": -0.53}, {"member": "cell 2, site 124", "note": "One of its forms is shallow in r²SCAN.", "r²SCAN": -0.07, "HSE06": -0.22, "DD-PBE0": -0.52, "HISS": -0.62, "HSE06, relaxed": -0.25}, {"member": "cell 3, site 82", "r²SCAN": -0.34, "HSE06": -0.66, "DD-PBE0": -0.96, "HISS": -1.26, "HSE06, relaxed": -0.67}, {"member": "cell 4, site 96", "note": "Its charges' forms lie 2.3 Å apart. One of its forms is shallow in r²SCAN.", "r²SCAN": -0.08, "HSE06": -0.43, "DD-PBE0": -0.73, "HISS": -1.02, "HSE06, relaxed": -0.43}, {"member": "cell 5, site 143", "note": "Its charges' forms lie 5.6 Å apart.", "r²SCAN": 0.13, "HSE06": -0.06, "DD-PBE0": -0.36, "HISS": -0.52, "HSE06, relaxed": -0.11}, {"member": "cell 6, site 138", "r²SCAN": -0.25, "HSE06": -0.44, "DD-PBE0": -0.75, "HISS": -0.82, "HSE06, relaxed": -0.5}, {"member": "cell 7, site 111", "note": "One of its forms is shallow in r²SCAN.", "r²SCAN": -0.19, "HSE06": -0.4, "DD-PBE0": -0.7, "HISS": -0.84, "HSE06, relaxed": -0.44}], "agreement": {"margin": 0.05, "all methods": {"on_each_member's_sign": {"agree": 6, "disagree": 1}, "on_each_pair's_order": {"agree": 15, "disagree": 3, "too_close_to_tell": 3}}, "HSE06 against r²SCAN": {"on_each_member's_sign": {"agree": 6, "disagree": 1}, "on_each_pair's_order": {"agree": 16, "disagree": 0, "too_close_to_tell": 5}, "mean_difference": -0.233, "mean_absolute_difference_as_percent_of_the_mean_size": 121.6, "mean_absolute_difference_in_changes_between_members_as_percent_of_their_mean_size": 44.5}, "DD-PBE0 against r²SCAN": {"on_each_member's_sign": {"agree": 6, "disagree": 1}, "on_each_pair's_order": {"agree": 16, "disagree": 0, "too_close_to_tell": 5}, "mean_difference": -0.534, "mean_absolute_difference_as_percent_of_the_mean_size": 279.1, "mean_absolute_difference_in_changes_between_members_as_percent_of_their_mean_size": 44.0}, "HISS against r²SCAN": {"on_each_member's_sign": {"agree": 6, "disagree": 1}, "on_each_pair's_order": {"agree": 15, "disagree": 3, "too_close_to_tell": 3}, "mean_difference": -0.707, "mean_absolute_difference_as_percent_of_the_mean_size": 369.4, "mean_absolute_difference_in_changes_between_members_as_percent_of_their_mean_size": 94.5}, "HSE06, relaxed against r²SCAN": {"on_each_member's_sign": {"agree": 6, "disagree": 1}, "on_each_pair's_order": {"agree": 18, "disagree": 0, "too_close_to_tell": 3}, "mean_difference": -0.264, "mean_absolute_difference_as_percent_of_the_mean_size": 138.1, "mean_absolute_difference_in_changes_between_members_as_percent_of_their_mean_size": 34.5}}}, {"quantity": "the level (0/−1) from the conduction edge, in eV", "methods_and_checks": ["Plane-wave PAW DFT in our DFT code, in periodic amorphous cells of about 72 metal atoms that a learned potential quenched and r²SCAN relaxed. r²SCAN found the structures, and the hybrids are single points there. DD-PBE0 has 1/ε∞ of exact exchange, and HISS is a double range-separated hybrid. Each site is an O that was chosen beside its cell's widest void. \"HSE06, relaxed\" is no single point, but has each structure converged again in HSE06. At each charge DFT relaxed starting structures about the site. Where a first round of those gave a form of the wanted sort, with an even number of electrons, a learned potential proposed more. The lowest form of that sort was taken, which needn't be the lowest in the cell. Where hops were searched, it then settled, step by step, into any lower minimum that it reaches with its charge kept, either over less than 0.2 eV or, if that minimum is no hop away, by a way no higher than its lowest hop. The film wasn't annealed about it. The two added O stay bonded: as a molecule at 0, a superoxide at −1 and a peroxide at −2. Unlike other even forms, the molecule was relaxed with spin, as a triplet, and has to keep at least 1.4 of its spin of 2 on its own atoms. Two separate added O may lie lower, and so may the charge −4, as two oxide ions. The first starts lay within about 3.5 Å of the chosen O, and were followed wherever they relaxed to. No dispersion correction was added, which would lower a molecule's energy in the film. Its turning and rattling are treated as harmonic vibrations, which is crude in a wide void. A formation energy has the Fermi level at the same method's conduction edge, counts O from ½O₂ at rest, and has Kumagai and Oba's correction for a charge's images. A level (q/q′) is the Fermi level at which those charges' lowest forms tie. Unless they say otherwise, levels are counted from the same method's conduction edge in the perfect cell, with its atoms at rest, so a positive one is in the band. The valence edge is that cell's highest filled level, and a level under it means that the holes would rather be in the band. Two charges' forms may lie at different places, and what is calculated from both then includes the energy of that move. A site that has no such form, as one that traps nothing, has no value. At 30 sites of ten such defects in three compositions, r²SCAN's search was repeated with up to twice the starts and other random shakes. Of their 55 forms, 51 kept their energy within 0.05 eV. The other four differed by 0.3 to 0.5 eV (20 to 35% of r²SCAN's mean gap), two each way, so a search can miss a lower form. In cells four times as large, relaxed again in r²SCAN at the lower cutoff and with no new search, 55 formation energies moved by 0.13 eV, and 39 levels by 0.12 (root mean squares; both about 9% of that gap). Those of charged added O, of two holes and of two trapped electrons moved by up to 0.5. At the same structures, 16 r²SCAN levels differed in VASP by 0.04 eV, and 47 formation energies by 0.08 (root mean squares; 3 and 6% of that gap). From each method's conduction edge, 27 two-electron levels of added O, and of N, F or Cl in an O's place, lay on average 0.60 eV higher in r²SCAN than in the RPA with G₀W₀'s edge, and 0.42 higher in HSE06 (20 and 14% of G₀W₀'s gap). DD-PBE0's and HISS's differed from the RPA's by 2 and 4% of it (root mean squares). No energy or level of this defect in an amorphous film was compared with a measurement, so those and their trends with composition are unchecked. We found no sound measured energy of a peroxide of In, Ga or Zn. In crystals, the enthalpies of making Li₂O₂, SrO₂ and BaO₂ from their metals' oxides and O₂ were compared with measured ones, at 298 K and with r²SCAN's harmonic modes. HSE06's were too high by 0.29 eV for each added O (a root mean square; 49% of their size), which misses our bar of 0.2 eV, DD-PBE0's by 49%, HISS's by 41% and r²SCAN's by 27%. HSE06's changes between metals were off by 17% of the measured changes, within our bar of 50%. HSE06's gap of amorphous InGaZnO₄ is 21% under measured ones, and DD-PBE0's and HISS's are 8 to 9% over."], "members": [{"member": "cell 1, site 152", "r²SCAN": -0.43, "HSE06": -0.62, "DD-PBE0": -0.93, "HISS": -1.06, "HSE06, relaxed": -0.64}, {"member": "cell 2, site 124", "r²SCAN": -0.26, "HSE06": -0.46, "DD-PBE0": -0.77, "HISS": -0.91, "HSE06, relaxed": -0.5}, {"member": "cell 3, site 82", "r²SCAN": -0.22, "HSE06": -0.49, "DD-PBE0": -0.79, "HISS": -0.98, "HSE06, relaxed": -0.5}, {"member": "cell 4, site 96", "note": "Its charges' forms lie 2.5 Å apart.", "r²SCAN": -0.32, "HSE06": -0.84, "DD-PBE0": -1.14, "HISS": -1.52, "HSE06, relaxed": -0.82}, {"member": "cell 5, site 143", "note": "Its charges' forms lie 4.9 Å apart.", "r²SCAN": 0.18, "HSE06": 0.06, "DD-PBE0": -0.25, "HISS": -0.33, "HSE06, relaxed": 0.03}, {"member": "cell 6, site 138", "r²SCAN": -0.31, "HSE06": -0.62, "DD-PBE0": -0.93, "HISS": -1.13, "HSE06, relaxed": -0.64}, {"member": "cell 7, site 111", "r²SCAN": -0.54, "HSE06": -0.84, "DD-PBE0": -1.14, "HISS": -1.36}], "agreement": {"margin": 0.05, "all methods": {"on_each_member's_sign": {"agree": 6, "disagree": 1}, "on_each_pair's_order": {"agree": 15, "disagree": 3, "too_close_to_tell": 3}}, "HSE06 against r²SCAN": {"on_each_member's_sign": {"agree": 7, "disagree": 0}, "on_each_pair's_order": {"agree": 15, "disagree": 1, "too_close_to_tell": 5}, "mean_difference": -0.273, "mean_absolute_difference_as_percent_of_the_mean_size": 84.5, "mean_absolute_difference_in_changes_between_members_as_percent_of_their_mean_size": 58.3}, "DD-PBE0 against r²SCAN": {"on_each_member's_sign": {"agree": 6, "disagree": 1}, "on_each_pair's_order": {"agree": 15, "disagree": 1, "too_close_to_tell": 5}, "mean_difference": -0.579, "mean_absolute_difference_as_percent_of_the_mean_size": 179.2, "mean_absolute_difference_in_changes_between_members_as_percent_of_their_mean_size": 56.8}, "HISS against r²SCAN": {"on_each_member's_sign": {"agree": 6, "disagree": 1}, "on_each_pair's_order": {"agree": 15, "disagree": 3, "too_close_to_tell": 3}, "mean_difference": -0.77, "mean_absolute_difference_as_percent_of_the_mean_size": 238.5, "mean_absolute_difference_in_changes_between_members_as_percent_of_their_mean_size": 99.2}, "HSE06, relaxed against r²SCAN": {"on_each_member's_sign": {"agree": 5, "disagree": 0, "too_close_to_tell": 1}, "on_each_pair's_order": {"agree": 10, "disagree": 1, "too_close_to_tell": 4}, "mean_difference": -0.285, "mean_absolute_difference_as_percent_of_the_mean_size": 99.4, "mean_absolute_difference_in_changes_between_members_as_percent_of_their_mean_size": 63.2}}}, {"quantity": "the level (−1/−2) from the conduction edge, in eV", "methods_and_checks": ["Plane-wave PAW DFT in our DFT code, in periodic amorphous cells of about 72 metal atoms that a learned potential quenched and r²SCAN relaxed. r²SCAN found the structures, and the hybrids are single points there. DD-PBE0 has 1/ε∞ of exact exchange, and HISS is a double range-separated hybrid. Each site is an O that was chosen beside its cell's widest void. \"HSE06, relaxed\" is no single point, but has each structure converged again in HSE06. At each charge DFT relaxed starting structures about the site. Where a first round of those gave a form of the wanted sort, with an even number of electrons, a learned potential proposed more. The lowest form of that sort was taken, which needn't be the lowest in the cell. Where hops were searched, it then settled, step by step, into any lower minimum that it reaches with its charge kept, either over less than 0.2 eV or, if that minimum is no hop away, by a way no higher than its lowest hop. The film wasn't annealed about it. The two added O stay bonded: as a molecule at 0, a superoxide at −1 and a peroxide at −2. Unlike other even forms, the molecule was relaxed with spin, as a triplet, and has to keep at least 1.4 of its spin of 2 on its own atoms. Two separate added O may lie lower, and so may the charge −4, as two oxide ions. The first starts lay within about 3.5 Å of the chosen O, and were followed wherever they relaxed to. No dispersion correction was added, which would lower a molecule's energy in the film. Its turning and rattling are treated as harmonic vibrations, which is crude in a wide void. A formation energy has the Fermi level at the same method's conduction edge, counts O from ½O₂ at rest, and has Kumagai and Oba's correction for a charge's images. A level (q/q′) is the Fermi level at which those charges' lowest forms tie. Unless they say otherwise, levels are counted from the same method's conduction edge in the perfect cell, with its atoms at rest, so a positive one is in the band. The valence edge is that cell's highest filled level, and a level under it means that the holes would rather be in the band. Two charges' forms may lie at different places, and what is calculated from both then includes the energy of that move. A site that has no such form, as one that traps nothing, has no value. At 30 sites of ten such defects in three compositions, r²SCAN's search was repeated with up to twice the starts and other random shakes. Of their 55 forms, 51 kept their energy within 0.05 eV. The other four differed by 0.3 to 0.5 eV (20 to 35% of r²SCAN's mean gap), two each way, so a search can miss a lower form. In cells four times as large, relaxed again in r²SCAN at the lower cutoff and with no new search, 55 formation energies moved by 0.13 eV, and 39 levels by 0.12 (root mean squares; both about 9% of that gap). Those of charged added O, of two holes and of two trapped electrons moved by up to 0.5. At the same structures, 16 r²SCAN levels differed in VASP by 0.04 eV, and 47 formation energies by 0.08 (root mean squares; 3 and 6% of that gap). From each method's conduction edge, 27 two-electron levels of added O, and of N, F or Cl in an O's place, lay on average 0.60 eV higher in r²SCAN than in the RPA with G₀W₀'s edge, and 0.42 higher in HSE06 (20 and 14% of G₀W₀'s gap). DD-PBE0's and HISS's differed from the RPA's by 2 and 4% of it (root mean squares). No energy or level of this defect in an amorphous film was compared with a measurement, so those and their trends with composition are unchecked. We found no sound measured energy of a peroxide of In, Ga or Zn. In crystals, the enthalpies of making Li₂O₂, SrO₂ and BaO₂ from their metals' oxides and O₂ were compared with measured ones, at 298 K and with r²SCAN's harmonic modes. HSE06's were too high by 0.29 eV for each added O (a root mean square; 49% of their size), which misses our bar of 0.2 eV, DD-PBE0's by 49%, HISS's by 41% and r²SCAN's by 27%. HSE06's changes between metals were off by 17% of the measured changes, within our bar of 50%. HSE06's gap of amorphous InGaZnO₄ is 21% under measured ones, and DD-PBE0's and HISS's are 8 to 9% over."], "members": [{"member": "cell 1, site 152", "r²SCAN": -0.14, "HSE06": -0.39, "DD-PBE0": -0.68, "HISS": -0.83, "HSE06, relaxed": -0.42}, {"member": "cell 2, site 124", "note": "One of its forms is shallow in r²SCAN.", "r²SCAN": 0.12, "HSE06": 0.02, "DD-PBE0": -0.28, "HISS": -0.33, "HSE06, relaxed": 0.0}, {"member": "cell 3, site 82", "r²SCAN": -0.47, "HSE06": -0.83, "DD-PBE0": -1.13, "HISS": -1.54, "HSE06, relaxed": -0.84}, {"member": "cell 4, site 96", "note": "One of its forms is shallow in r²SCAN.", "r²SCAN": 0.16, "HSE06": -0.03, "DD-PBE0": -0.32, "HISS": -0.52, "HSE06, relaxed": -0.05}, {"member": "cell 5, site 143", "r²SCAN": 0.07, "HSE06": -0.18, "DD-PBE0": -0.47, "HISS": -0.71, "HSE06, relaxed": -0.24}, {"member": "cell 6, site 138", "r²SCAN": -0.2, "HSE06": -0.26, "DD-PBE0": -0.56, "HISS": -0.51, "HSE06, relaxed": -0.36}, {"member": "cell 7, site 111", "note": "One of its forms is shallow in r²SCAN.", "r²SCAN": 0.17, "HSE06": 0.05, "DD-PBE0": -0.25, "HISS": -0.32}], "agreement": {"margin": 0.05, "all methods": {"on_each_member's_sign": {"agree": 3, "disagree": 4}, "on_each_pair's_order": {"agree": 14, "disagree": 2, "too_close_to_tell": 5}}, "HSE06 against r²SCAN": {"on_each_member's_sign": {"agree": 3, "disagree": 1, "too_close_to_tell": 3}, "on_each_pair's_order": {"agree": 16, "disagree": 1, "too_close_to_tell": 4}, "mean_difference": -0.19, "mean_absolute_difference_as_percent_of_the_mean_size": 100.0, "mean_absolute_difference_in_changes_between_members_as_percent_of_their_mean_size": 45.9}, "DD-PBE0 against r²SCAN": {"on_each_member's_sign": {"agree": 3, "disagree": 4}, "on_each_pair's_order": {"agree": 16, "disagree": 1, "too_close_to_tell": 4}, "mean_difference": -0.486, "mean_absolute_difference_as_percent_of_the_mean_size": 255.6, "mean_absolute_difference_in_changes_between_members_as_percent_of_their_mean_size": 44.8}, "HISS against r²SCAN": {"on_each_member's_sign": {"agree": 3, "disagree": 4}, "on_each_pair's_order": {"agree": 14, "disagree": 2, "too_close_to_tell": 5}, "mean_difference": -0.639, "mean_absolute_difference_as_percent_of_the_mean_size": 336.1, "mean_absolute_difference_in_changes_between_members_as_percent_of_their_mean_size": 108.3}, "HSE06, relaxed against r²SCAN": {"on_each_member's_sign": {"agree": 3, "disagree": 1, "too_close_to_tell": 2}, "on_each_pair's_order": {"agree": 12, "disagree": 1, "too_close_to_tell": 2}, "mean_difference": -0.242, "mean_absolute_difference_as_percent_of_the_mean_size": 125.0, "mean_absolute_difference_in_changes_between_members_as_percent_of_their_mean_size": 41.0}}}, {"quantity": "the correlation energy U, which is the second electron's level less the first's, in eV", "methods_and_checks": ["Plane-wave PAW DFT in our DFT code, in periodic amorphous cells of about 72 metal atoms that a learned potential quenched and r²SCAN relaxed. r²SCAN found the structures, and the hybrids are single points there. DD-PBE0 has 1/ε∞ of exact exchange, and HISS is a double range-separated hybrid. Each site is an O that was chosen beside its cell's widest void. \"HSE06, relaxed\" is no single point, but has each structure converged again in HSE06. At each charge DFT relaxed starting structures about the site. Where a first round of those gave a form of the wanted sort, with an even number of electrons, a learned potential proposed more. The lowest form of that sort was taken, which needn't be the lowest in the cell. Where hops were searched, it then settled, step by step, into any lower minimum that it reaches with its charge kept, either over less than 0.2 eV or, if that minimum is no hop away, by a way no higher than its lowest hop. The film wasn't annealed about it. The two added O stay bonded: as a molecule at 0, a superoxide at −1 and a peroxide at −2. Unlike other even forms, the molecule was relaxed with spin, as a triplet, and has to keep at least 1.4 of its spin of 2 on its own atoms. Two separate added O may lie lower, and so may the charge −4, as two oxide ions. The first starts lay within about 3.5 Å of the chosen O, and were followed wherever they relaxed to. No dispersion correction was added, which would lower a molecule's energy in the film. Its turning and rattling are treated as harmonic vibrations, which is crude in a wide void. A formation energy has the Fermi level at the same method's conduction edge, counts O from ½O₂ at rest, and has Kumagai and Oba's correction for a charge's images. A level (q/q′) is the Fermi level at which those charges' lowest forms tie. Unless they say otherwise, levels are counted from the same method's conduction edge in the perfect cell, with its atoms at rest, so a positive one is in the band. The valence edge is that cell's highest filled level, and a level under it means that the holes would rather be in the band. Two charges' forms may lie at different places, and what is calculated from both then includes the energy of that move. A site that has no such form, as one that traps nothing, has no value. At 30 sites of ten such defects in three compositions, r²SCAN's search was repeated with up to twice the starts and other random shakes. Of their 55 forms, 51 kept their energy within 0.05 eV. The other four differed by 0.3 to 0.5 eV (20 to 35% of r²SCAN's mean gap), two each way, so a search can miss a lower form. In cells four times as large, relaxed again in r²SCAN at the lower cutoff and with no new search, 55 formation energies moved by 0.13 eV, and 39 levels by 0.12 (root mean squares; both about 9% of that gap). Those of charged added O, of two holes and of two trapped electrons moved by up to 0.5. At the same structures, 16 r²SCAN levels differed in VASP by 0.04 eV, and 47 formation energies by 0.08 (root mean squares; 3 and 6% of that gap). From each method's conduction edge, 27 two-electron levels of added O, and of N, F or Cl in an O's place, lay on average 0.60 eV higher in r²SCAN than in the RPA with G₀W₀'s edge, and 0.42 higher in HSE06 (20 and 14% of G₀W₀'s gap). DD-PBE0's and HISS's differed from the RPA's by 2 and 4% of it (root mean squares). No energy or level of this defect in an amorphous film was compared with a measurement, so those and their trends with composition are unchecked. We found no sound measured energy of a peroxide of In, Ga or Zn. In crystals, the enthalpies of making Li₂O₂, SrO₂ and BaO₂ from their metals' oxides and O₂ were compared with measured ones, at 298 K and with r²SCAN's harmonic modes. HSE06's were too high by 0.29 eV for each added O (a root mean square; 49% of their size), which misses our bar of 0.2 eV, DD-PBE0's by 49%, HISS's by 41% and r²SCAN's by 27%. HSE06's changes between metals were off by 17% of the measured changes, within our bar of 50%. HSE06's gap of amorphous InGaZnO₄ is 21% under measured ones, and DD-PBE0's and HISS's are 8 to 9% over."], "members": [{"member": "cell 1, site 152", "r²SCAN": 0.29, "HSE06": 0.23, "DD-PBE0": 0.25, "HISS": 0.23, "HSE06, relaxed": 0.22}, {"member": "cell 2, site 124", "note": "One of its forms is shallow in r²SCAN.", "r²SCAN": 0.37, "HSE06": 0.48, "DD-PBE0": 0.49, "HISS": 0.58, "HSE06, relaxed": 0.5}, {"member": "cell 3, site 82", "r²SCAN": -0.24, "HSE06": -0.34, "DD-PBE0": -0.34, "HISS": -0.56, "HSE06, relaxed": -0.33}, {"member": "cell 4, site 96", "note": "Its charges' forms lie up to 2.5 Å apart. One of its forms is shallow in r²SCAN.", "r²SCAN": 0.48, "HSE06": 0.81, "DD-PBE0": 0.81, "HISS": 1.0, "HSE06, relaxed": 0.78}, {"member": "cell 5, site 143", "note": "Its charges' forms lie up to 5.6 Å apart.", "r²SCAN": -0.11, "HSE06": -0.24, "DD-PBE0": -0.23, "HISS": -0.37, "HSE06, relaxed": -0.27}, {"member": "cell 6, site 138", "r²SCAN": 0.11, "HSE06": 0.36, "DD-PBE0": 0.36, "HISS": 0.62, "HSE06, relaxed": 0.29}, {"member": "cell 7, site 111", "note": "One of its forms is shallow in r²SCAN.", "r²SCAN": 0.71, "HSE06": 0.89, "DD-PBE0": 0.9, "HISS": 1.04}], "agreement": {"margin": 0.05, "all methods": {"on_each_member's_sign": {"agree": 7, "disagree": 0}, "on_each_pair's_order": {"agree": 18, "disagree": 1, "too_close_to_tell": 2}}, "HSE06 against r²SCAN": {"on_each_member's_sign": {"agree": 7, "disagree": 0}, "on_each_pair's_order": {"agree": 20, "disagree": 1}, "mean_difference": 0.0829, "mean_absolute_difference_as_percent_of_the_mean_size": 50.2, "mean_absolute_difference_in_changes_between_members_as_percent_of_their_mean_size": 54.1}, "DD-PBE0 against r²SCAN": {"on_each_member's_sign": {"agree": 7, "disagree": 0}, "on_each_pair's_order": {"agree": 20, "disagree": 1}, "mean_difference": 0.09, "mean_absolute_difference_as_percent_of_the_mean_size": 49.8, "mean_absolute_difference_in_changes_between_members_as_percent_of_their_mean_size": 53.1}, "HISS against r²SCAN": {"on_each_member's_sign": {"agree": 7, "disagree": 0}, "on_each_pair's_order": {"agree": 18, "disagree": 1, "too_close_to_tell": 2}, "mean_difference": 0.133, "mean_absolute_difference_as_percent_of_the_mean_size": 95.7, "mean_absolute_difference_in_changes_between_members_as_percent_of_their_mean_size": 103.7}, "HSE06, relaxed against r²SCAN": {"on_each_member's_sign": {"agree": 6, "disagree": 0}, "on_each_pair's_order": {"agree": 14, "disagree": 1}, "mean_difference": 0.0483, "mean_absolute_difference_as_percent_of_the_mean_size": 58.1, "mean_absolute_difference_in_changes_between_members_as_percent_of_their_mean_size": 63.4}}}, {"quantity": "the formation energy at charge 0, in eV", "methods_and_checks": ["Plane-wave PAW DFT in our DFT code, in periodic amorphous cells of about 72 metal atoms that a learned potential quenched and r²SCAN relaxed. r²SCAN found the structures, and the hybrids are single points there. DD-PBE0 has 1/ε∞ of exact exchange, and HISS is a double range-separated hybrid. Each site is an O that was chosen beside its cell's widest void. \"HSE06, relaxed\" is no single point, but has each structure converged again in HSE06. At each charge DFT relaxed starting structures about the site. Where a first round of those gave a form of the wanted sort, with an even number of electrons, a learned potential proposed more. The lowest form of that sort was taken, which needn't be the lowest in the cell. Where hops were searched, it then settled, step by step, into any lower minimum that it reaches with its charge kept, either over less than 0.2 eV or, if that minimum is no hop away, by a way no higher than its lowest hop. The film wasn't annealed about it. The two added O stay bonded: as a molecule at 0, a superoxide at −1 and a peroxide at −2. Unlike other even forms, the molecule was relaxed with spin, as a triplet, and has to keep at least 1.4 of its spin of 2 on its own atoms. Two separate added O may lie lower, and so may the charge −4, as two oxide ions. The first starts lay within about 3.5 Å of the chosen O, and were followed wherever they relaxed to. No dispersion correction was added, which would lower a molecule's energy in the film. Its turning and rattling are treated as harmonic vibrations, which is crude in a wide void. A formation energy has the Fermi level at the same method's conduction edge, counts O from ½O₂ at rest, and has Kumagai and Oba's correction for a charge's images. A level (q/q′) is the Fermi level at which those charges' lowest forms tie. Unless they say otherwise, levels are counted from the same method's conduction edge in the perfect cell, with its atoms at rest, so a positive one is in the band. The valence edge is that cell's highest filled level, and a level under it means that the holes would rather be in the band. Two charges' forms may lie at different places, and what is calculated from both then includes the energy of that move. A site that has no such form, as one that traps nothing, has no value. At 30 sites of ten such defects in three compositions, r²SCAN's search was repeated with up to twice the starts and other random shakes. Of their 55 forms, 51 kept their energy within 0.05 eV. The other four differed by 0.3 to 0.5 eV (20 to 35% of r²SCAN's mean gap), two each way, so a search can miss a lower form. In cells four times as large, relaxed again in r²SCAN at the lower cutoff and with no new search, 55 formation energies moved by 0.13 eV, and 39 levels by 0.12 (root mean squares; both about 9% of that gap). Those of charged added O, of two holes and of two trapped electrons moved by up to 0.5. At the same structures, 16 r²SCAN levels differed in VASP by 0.04 eV, and 47 formation energies by 0.08 (root mean squares; 3 and 6% of that gap). From each method's conduction edge, 27 two-electron levels of added O, and of N, F or Cl in an O's place, lay on average 0.60 eV higher in r²SCAN than in the RPA with G₀W₀'s edge, and 0.42 higher in HSE06 (20 and 14% of G₀W₀'s gap). DD-PBE0's and HISS's differed from the RPA's by 2 and 4% of it (root mean squares). No energy or level of this defect in an amorphous film was compared with a measurement, so those and their trends with composition are unchecked. We found no sound measured energy of a peroxide of In, Ga or Zn. In crystals, the enthalpies of making Li₂O₂, SrO₂ and BaO₂ from their metals' oxides and O₂ were compared with measured ones, at 298 K and with r²SCAN's harmonic modes. HSE06's were too high by 0.29 eV for each added O (a root mean square; 49% of their size), which misses our bar of 0.2 eV, DD-PBE0's by 49%, HISS's by 41% and r²SCAN's by 27%. HSE06's changes between metals were off by 17% of the measured changes, within our bar of 50%. HSE06's gap of amorphous InGaZnO₄ is 21% under measured ones, and DD-PBE0's and HISS's are 8 to 9% over."], "members": [{"member": "cell 1, site 152", "r²SCAN": 1.06, "HSE06": 1.67, "DD-PBE0": 1.66, "HISS": 1.69, "HSE06, relaxed": 1.64}, {"member": "cell 2, site 124", "r²SCAN": 0.47, "HSE06": 0.97, "DD-PBE0": 0.96, "HISS": 0.9, "HSE06, relaxed": 0.95}, {"member": "cell 3, site 82", "r²SCAN": 1.16, "HSE06": 1.86, "DD-PBE0": 1.85, "HISS": 1.83, "HSE06, relaxed": 1.79}, {"member": "cell 4, site 96", "r²SCAN": 1.17, "HSE06": 1.9, "DD-PBE0": 1.89, "HISS": 1.96, "HSE06, relaxed": 1.82}, {"member": "cell 5, site 143", "r²SCAN": 0.51, "HSE06": 0.99, "DD-PBE0": 0.98, "HISS": 0.86, "HSE06, relaxed": 0.97}, {"member": "cell 6, site 138", "r²SCAN": 0.86, "HSE06": 1.46, "DD-PBE0": 1.45, "HISS": 1.43, "HSE06, relaxed": 1.42}, {"member": "cell 7, site 111", "r²SCAN": 0.81, "HSE06": 1.41, "DD-PBE0": 1.4, "HISS": 1.38, "HSE06, relaxed": 1.36}], "agreement": {"margin": 0.05, "all methods": {"on_each_member's_sign": {"agree": 7, "disagree": 0}, "on_each_pair's_order": {"agree": 18, "disagree": 0, "too_close_to_tell": 3}}, "HSE06 against r²SCAN": {"on_each_member's_sign": {"agree": 7, "disagree": 0}, "on_each_pair's_order": {"agree": 18, "disagree": 0, "too_close_to_tell": 3}, "mean_difference": 0.603, "mean_absolute_difference_as_percent_of_the_mean_size": 69.9, "mean_absolute_difference_in_changes_between_members_as_percent_of_their_mean_size": 31.8}, "DD-PBE0 against r²SCAN": {"on_each_member's_sign": {"agree": 7, "disagree": 0}, "on_each_pair's_order": {"agree": 18, "disagree": 0, "too_close_to_tell": 3}, "mean_difference": 0.593, "mean_absolute_difference_as_percent_of_the_mean_size": 68.7, "mean_absolute_difference_in_changes_between_members_as_percent_of_their_mean_size": 31.8}, "HISS against r²SCAN": {"on_each_member's_sign": {"agree": 7, "disagree": 0}, "on_each_pair's_order": {"agree": 18, "disagree": 0, "too_close_to_tell": 3}, "mean_difference": 0.573, "mean_absolute_difference_as_percent_of_the_mean_size": 66.4, "mean_absolute_difference_in_changes_between_members_as_percent_of_their_mean_size": 51.0}, "HSE06, relaxed against r²SCAN": {"on_each_member's_sign": {"agree": 7, "disagree": 0}, "on_each_pair's_order": {"agree": 18, "disagree": 0, "too_close_to_tell": 3}, "mean_difference": 0.559, "mean_absolute_difference_as_percent_of_the_mean_size": 64.7, "mean_absolute_difference_in_changes_between_members_as_percent_of_their_mean_size": 24.7}}}, {"quantity": "the formation energy at charge −1, in eV", "methods_and_checks": ["Plane-wave PAW DFT in our DFT code, in periodic amorphous cells of about 72 metal atoms that a learned potential quenched and r²SCAN relaxed. r²SCAN found the structures, and the hybrids are single points there. DD-PBE0 has 1/ε∞ of exact exchange, and HISS is a double range-separated hybrid. Each site is an O that was chosen beside its cell's widest void. \"HSE06, relaxed\" is no single point, but has each structure converged again in HSE06. At each charge DFT relaxed starting structures about the site. Where a first round of those gave a form of the wanted sort, with an even number of electrons, a learned potential proposed more. The lowest form of that sort was taken, which needn't be the lowest in the cell. Where hops were searched, it then settled, step by step, into any lower minimum that it reaches with its charge kept, either over less than 0.2 eV or, if that minimum is no hop away, by a way no higher than its lowest hop. The film wasn't annealed about it. The two added O stay bonded: as a molecule at 0, a superoxide at −1 and a peroxide at −2. Unlike other even forms, the molecule was relaxed with spin, as a triplet, and has to keep at least 1.4 of its spin of 2 on its own atoms. Two separate added O may lie lower, and so may the charge −4, as two oxide ions. The first starts lay within about 3.5 Å of the chosen O, and were followed wherever they relaxed to. No dispersion correction was added, which would lower a molecule's energy in the film. Its turning and rattling are treated as harmonic vibrations, which is crude in a wide void. A formation energy has the Fermi level at the same method's conduction edge, counts O from ½O₂ at rest, and has Kumagai and Oba's correction for a charge's images. A level (q/q′) is the Fermi level at which those charges' lowest forms tie. Unless they say otherwise, levels are counted from the same method's conduction edge in the perfect cell, with its atoms at rest, so a positive one is in the band. The valence edge is that cell's highest filled level, and a level under it means that the holes would rather be in the band. Two charges' forms may lie at different places, and what is calculated from both then includes the energy of that move. A site that has no such form, as one that traps nothing, has no value. At 30 sites of ten such defects in three compositions, r²SCAN's search was repeated with up to twice the starts and other random shakes. Of their 55 forms, 51 kept their energy within 0.05 eV. The other four differed by 0.3 to 0.5 eV (20 to 35% of r²SCAN's mean gap), two each way, so a search can miss a lower form. In cells four times as large, relaxed again in r²SCAN at the lower cutoff and with no new search, 55 formation energies moved by 0.13 eV, and 39 levels by 0.12 (root mean squares; both about 9% of that gap). Those of charged added O, of two holes and of two trapped electrons moved by up to 0.5. At the same structures, 16 r²SCAN levels differed in VASP by 0.04 eV, and 47 formation energies by 0.08 (root mean squares; 3 and 6% of that gap). From each method's conduction edge, 27 two-electron levels of added O, and of N, F or Cl in an O's place, lay on average 0.60 eV higher in r²SCAN than in the RPA with G₀W₀'s edge, and 0.42 higher in HSE06 (20 and 14% of G₀W₀'s gap). DD-PBE0's and HISS's differed from the RPA's by 2 and 4% of it (root mean squares). No energy or level of this defect in an amorphous film was compared with a measurement, so those and their trends with composition are unchecked. We found no sound measured energy of a peroxide of In, Ga or Zn. In crystals, the enthalpies of making Li₂O₂, SrO₂ and BaO₂ from their metals' oxides and O₂ were compared with measured ones, at 298 K and with r²SCAN's harmonic modes. HSE06's were too high by 0.29 eV for each added O (a root mean square; 49% of their size), which misses our bar of 0.2 eV, DD-PBE0's by 49%, HISS's by 41% and r²SCAN's by 27%. HSE06's changes between metals were off by 17% of the measured changes, within our bar of 50%. HSE06's gap of amorphous InGaZnO₄ is 21% under measured ones, and DD-PBE0's and HISS's are 8 to 9% over."], "members": [{"member": "cell 1, site 152", "r²SCAN": 0.63, "HSE06": 1.05, "DD-PBE0": 0.73, "HISS": 0.63, "HSE06, relaxed": 1.0}, {"member": "cell 2, site 124", "r²SCAN": 0.21, "HSE06": 0.51, "DD-PBE0": 0.19, "HISS": -0.01, "HSE06, relaxed": 0.45}, {"member": "cell 3, site 82", "r²SCAN": 0.94, "HSE06": 1.37, "DD-PBE0": 1.05, "HISS": 0.85, "HSE06, relaxed": 1.29}, {"member": "cell 4, site 96", "r²SCAN": 0.85, "HSE06": 1.06, "DD-PBE0": 0.75, "HISS": 0.44, "HSE06, relaxed": 1.0}, {"member": "cell 5, site 143", "r²SCAN": 0.7, "HSE06": 1.05, "DD-PBE0": 0.73, "HISS": 0.53, "HSE06, relaxed": 1.0}, {"member": "cell 6, site 138", "r²SCAN": 0.55, "HSE06": 0.84, "DD-PBE0": 0.53, "HISS": 0.3, "HSE06, relaxed": 0.78}, {"member": "cell 7, site 111", "r²SCAN": 0.27, "HSE06": 0.57, "DD-PBE0": 0.26, "HISS": 0.02}], "agreement": {"margin": 0.05, "all methods": {"on_each_member's_sign": {"agree": 5, "disagree": 0, "too_close_to_tell": 2}, "on_each_pair's_order": {"agree": 17, "disagree": 3, "too_close_to_tell": 1}}, "HSE06 against r²SCAN": {"on_each_member's_sign": {"agree": 7, "disagree": 0}, "on_each_pair's_order": {"agree": 18, "disagree": 0, "too_close_to_tell": 3}, "mean_difference": 0.329, "mean_absolute_difference_as_percent_of_the_mean_size": 55.4, "mean_absolute_difference_in_changes_between_members_as_percent_of_their_mean_size": 27.7}, "DD-PBE0 against r²SCAN": {"on_each_member's_sign": {"agree": 7, "disagree": 0}, "on_each_pair's_order": {"agree": 18, "disagree": 0, "too_close_to_tell": 3}, "mean_difference": 0.0129, "mean_absolute_difference_as_percent_of_the_mean_size": 9.4, "mean_absolute_difference_in_changes_between_members_as_percent_of_their_mean_size": 26.3}, "HISS against r²SCAN": {"on_each_member's_sign": {"agree": 5, "disagree": 0, "too_close_to_tell": 2}, "on_each_pair's_order": {"agree": 17, "disagree": 3, "too_close_to_tell": 1}, "mean_difference": -0.199, "mean_absolute_difference_as_percent_of_the_mean_size": 33.5, "mean_absolute_difference_in_changes_between_members_as_percent_of_their_mean_size": 46.6}, "HSE06, relaxed against r²SCAN": {"on_each_member's_sign": {"agree": 6, "disagree": 0}, "on_each_pair's_order": {"agree": 12, "disagree": 0, "too_close_to_tell": 3}, "mean_difference": 0.273, "mean_absolute_difference_as_percent_of_the_mean_size": 42.3, "mean_absolute_difference_in_changes_between_members_as_percent_of_their_mean_size": 32.9}}}, {"quantity": "the formation energy at charge −2, in eV", "methods_and_checks": ["Plane-wave PAW DFT in our DFT code, in periodic amorphous cells of about 72 metal atoms that a learned potential quenched and r²SCAN relaxed. r²SCAN found the structures, and the hybrids are single points there. DD-PBE0 has 1/ε∞ of exact exchange, and HISS is a double range-separated hybrid. Each site is an O that was chosen beside its cell's widest void. \"HSE06, relaxed\" is no single point, but has each structure converged again in HSE06. At each charge DFT relaxed starting structures about the site. Where a first round of those gave a form of the wanted sort, with an even number of electrons, a learned potential proposed more. The lowest form of that sort was taken, which needn't be the lowest in the cell. Where hops were searched, it then settled, step by step, into any lower minimum that it reaches with its charge kept, either over less than 0.2 eV or, if that minimum is no hop away, by a way no higher than its lowest hop. The film wasn't annealed about it. The two added O stay bonded: as a molecule at 0, a superoxide at −1 and a peroxide at −2. Unlike other even forms, the molecule was relaxed with spin, as a triplet, and has to keep at least 1.4 of its spin of 2 on its own atoms. Two separate added O may lie lower, and so may the charge −4, as two oxide ions. The first starts lay within about 3.5 Å of the chosen O, and were followed wherever they relaxed to. No dispersion correction was added, which would lower a molecule's energy in the film. Its turning and rattling are treated as harmonic vibrations, which is crude in a wide void. A formation energy has the Fermi level at the same method's conduction edge, counts O from ½O₂ at rest, and has Kumagai and Oba's correction for a charge's images. A level (q/q′) is the Fermi level at which those charges' lowest forms tie. Unless they say otherwise, levels are counted from the same method's conduction edge in the perfect cell, with its atoms at rest, so a positive one is in the band. The valence edge is that cell's highest filled level, and a level under it means that the holes would rather be in the band. Two charges' forms may lie at different places, and what is calculated from both then includes the energy of that move. A site that has no such form, as one that traps nothing, has no value. At 30 sites of ten such defects in three compositions, r²SCAN's search was repeated with up to twice the starts and other random shakes. Of their 55 forms, 51 kept their energy within 0.05 eV. The other four differed by 0.3 to 0.5 eV (20 to 35% of r²SCAN's mean gap), two each way, so a search can miss a lower form. In cells four times as large, relaxed again in r²SCAN at the lower cutoff and with no new search, 55 formation energies moved by 0.13 eV, and 39 levels by 0.12 (root mean squares; both about 9% of that gap). Those of charged added O, of two holes and of two trapped electrons moved by up to 0.5. At the same structures, 16 r²SCAN levels differed in VASP by 0.04 eV, and 47 formation energies by 0.08 (root mean squares; 3 and 6% of that gap). From each method's conduction edge, 27 two-electron levels of added O, and of N, F or Cl in an O's place, lay on average 0.60 eV higher in r²SCAN than in the RPA with G₀W₀'s edge, and 0.42 higher in HSE06 (20 and 14% of G₀W₀'s gap). DD-PBE0's and HISS's differed from the RPA's by 2 and 4% of it (root mean squares). No energy or level of this defect in an amorphous film was compared with a measurement, so those and their trends with composition are unchecked. We found no sound measured energy of a peroxide of In, Ga or Zn. In crystals, the enthalpies of making Li₂O₂, SrO₂ and BaO₂ from their metals' oxides and O₂ were compared with measured ones, at 298 K and with r²SCAN's harmonic modes. HSE06's were too high by 0.29 eV for each added O (a root mean square; 49% of their size), which misses our bar of 0.2 eV, DD-PBE0's by 49%, HISS's by 41% and r²SCAN's by 27%. HSE06's changes between metals were off by 17% of the measured changes, within our bar of 50%. HSE06's gap of amorphous InGaZnO₄ is 21% under measured ones, and DD-PBE0's and HISS's are 8 to 9% over."], "members": [{"member": "cell 1, site 152", "r²SCAN": 0.49, "HSE06": 0.67, "DD-PBE0": 0.05, "HISS": -0.2, "HSE06, relaxed": 0.59}, {"member": "cell 2, site 124", "note": "One of its forms is shallow in r²SCAN.", "r²SCAN": 0.33, "HSE06": 0.53, "DD-PBE0": -0.09, "HISS": -0.34, "HSE06, relaxed": 0.45}, {"member": "cell 3, site 82", "r²SCAN": 0.48, "HSE06": 0.53, "DD-PBE0": -0.08, "HISS": -0.69, "HSE06, relaxed": 0.45}, {"member": "cell 4, site 96", "note": "One of its forms is shallow in r²SCAN.", "r²SCAN": 1.01, "HSE06": 1.03, "DD-PBE0": 0.43, "HISS": -0.07, "HSE06, relaxed": 0.95}, {"member": "cell 5, site 143", "r²SCAN": 0.77, "HSE06": 0.87, "DD-PBE0": 0.26, "HISS": -0.18, "HSE06, relaxed": 0.76}, {"member": "cell 6, site 138", "r²SCAN": 0.36, "HSE06": 0.58, "DD-PBE0": -0.04, "HISS": -0.22, "HSE06, relaxed": 0.43}, {"member": "cell 7, site 111", "note": "One of its forms is shallow in r²SCAN.", "r²SCAN": 0.43, "HSE06": 0.62, "DD-PBE0": 0.01, "HISS": -0.3, "HSE06, relaxed": 0.48}], "agreement": {"margin": 0.05, "all methods": {"on_each_member's_sign": {"agree": 0, "disagree": 7}, "on_each_pair's_order": {"agree": 10, "disagree": 3, "too_close_to_tell": 8}}, "HSE06 against r²SCAN": {"on_each_member's_sign": {"agree": 7, "disagree": 0}, "on_each_pair's_order": {"agree": 14, "disagree": 0, "too_close_to_tell": 7}, "mean_difference": 0.137, "mean_absolute_difference_as_percent_of_the_mean_size": 24.8, "mean_absolute_difference_in_changes_between_members_as_percent_of_their_mean_size": 33.9}, "DD-PBE0 against r²SCAN": {"on_each_member's_sign": {"agree": 2, "disagree": 2, "too_close_to_tell": 3}, "on_each_pair's_order": {"agree": 14, "disagree": 0, "too_close_to_tell": 7}, "mean_difference": -0.476, "mean_absolute_difference_as_percent_of_the_mean_size": 86.0, "mean_absolute_difference_in_changes_between_members_as_percent_of_their_mean_size": 31.2}, "HISS against r²SCAN": {"on_each_member's_sign": {"agree": 0, "disagree": 7}, "on_each_pair's_order": {"agree": 11, "disagree": 3, "too_close_to_tell": 7}, "mean_difference": -0.839, "mean_absolute_difference_as_percent_of_the_mean_size": 151.7, "mean_absolute_difference_in_changes_between_members_as_percent_of_their_mean_size": 97.6}, "HSE06, relaxed against r²SCAN": {"on_each_member's_sign": {"agree": 7, "disagree": 0}, "on_each_pair's_order": {"agree": 14, "disagree": 0, "too_close_to_tell": 7}, "mean_difference": 0.0343, "mean_absolute_difference_as_percent_of_the_mean_size": 11.4, "mean_absolute_difference_in_changes_between_members_as_percent_of_their_mean_size": 30.1}}}]}